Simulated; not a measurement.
{"formula": "CsBO2", "space_group": "R-3c", "property": "Bader charges", "method": {"name": "r²SCAN, with Bader's analysis of the density", "program": "our DFT code", "known_error": "In our tests on over 100 crystals, our DFT code's and VASP's mean charges of an element differed by 0.01 e in the median, and by about 0.3 e at most, in perchlorates, where our DFT code's match a calculation with all the electrons."}, "notes": ["A Bader charge is not an oxidation state: in a salt it's usually smaller, and in an alloy it also counts how the atoms share the space.", "Our own script averages the atoms' charges, and gives any maximum of the density on a bond between two like atoms of a non-metal or metalloid to those atoms.", "The remaining notes are on the crystal's structure and ground state.", "The gap in r²SCAN is typically 20 to 30% too narrow, by our tests."], "values": {"mean_charges_e": {"Cs": 0.88, "B": 2.4, "O": -1.64}, "mean_basin_volumes_Å3": {"Cs": 35.2, "B": 1.9, "O": 18.9}}, "structure": {"cell": {"a": 13.704, "c": 8.364}, "sites": [["Cs", "18e", 0.4407, 0, 0.25], ["B", "18e", 0.1056, 0, 0.25], ["O", "18e", 0.2017, 0, 0.25], ["O", "18e", 0.8992, 0, 0.25]], "relaxed_in": "r²SCAN", "starting_structure": "a measured one from the Crystallography Open Database"}, "ground_state": {"method": "r²SCAN", "program": "our DFT code", "energy_above_hull_meV_per_atom": 0, "magnetic_order": "none"}, "run_times": {"this_property": ["Our DFT code, r²SCAN single point with Bader charges (24 atoms, 5×5×5 k-mesh): 15 s on 16 vCPUs (AMD EPYC)."]}}